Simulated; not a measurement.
{"formula": "LuNi7O12", "space_group": "Im-3", "property": "orbital make-up of the electronic states", "method": {"name": "r²SCAN+U (U = 2.4 eV on Ni), with Löwdin's projections of the states", "program": "our DFT code", "known_error": "In our tests on eleven compounds of Cr to Ni, VASP's U, which acts on other orbitals than our DFT code's, gave the d states 1 to 9 points more of the valence edge, in one made the lowest empty state another band's, and moved the d states' centre up by up to 0.4 eV and the anion's p down by up to 0.6 in the five where those were compared, while another choice of orbitals often changes a share by 10 to 60% of itself."}, "notes": ["Our DFT code projects the states on free atoms' orbitals, made orthogonal by Löwdin's method, and our own script averages over energy, so counts and shares are approximate.", "A shell's centre is the mean energy of the middle 80% of its filled states, over all its element's atoms, and its marks are the means around their 10% and 90% points. Its count includes its share of the bonds, so a formally empty shell has one too.", "What a shell has below the lowest energy that is counted, as in the 2s bands of N, O and F, is left out, so its count can be short.", "Energies are from the Fermi level, and states are counted down to −12 eV. A shell may have gaps between its marks, so its centre is a mean and needn't be a level. Weight in a distant band can pull a mark far out, and the centre too.", "The U lowers the filled states of the shell that it acts on and raises the empty ones, so these figures depend on its size.", "Densities of states are of both spins, and are converged to about 5%, except beside narrow peaks and in dips. Those at the Fermi level are averaged over about 0.1 eV, so beside a steep edge they take in its tail.", "The rest of the states lies in shells that aren't named, such as most elements' outer s, or in no orbital, as between the atoms. Most metals' empty p shells aren't projected on, so their neighbours' counts and shares take in part of that weight.", "The d shell of Lu is wide enough to take in part of the neighbours' states, so its weight in the filled states and at the Fermi level can be too high.", "r²SCAN puts Lu's filled 4f levels too high, so their centre is too shallow.", "These states are calculated without spin–orbit coupling, which would split Lu 4f.", "The remaining notes are on the crystal's structure and ground state.", "r²SCAN+U can choose the wrong magnetic order, or give one to a crystal that really has none."], "caution": "The crystal's structure or ground state is in some doubt; see the notes after the results.", "structure": {"cell": {"a": 7.174}, "sites": [["Lu", "2a", 0, 0, 0], ["Ni", "6b", 0, 0.5, 0.5], ["Ni", "8c", 0.25, 0.25, 0.25], ["O", "24g", 0, 0.1735, 0.3056]], "relaxed_in": "r²SCAN+U (U = 2.4 eV on Ni)", "starting_structure": "a calculated one from the Open Quantum Materials Database"}, "values": {"filled_shells": {"Lu 5d": {"electrons_per_atom": 1.1, "centre_eV": -3.85, "lower_mark_eV": -6.8, "upper_mark_eV": -1.2}, "Lu 4f": {"electrons_per_atom": 14.0, "centre_eV": -3.36, "lower_mark_eV": -3.5, "upper_mark_eV": -3.2}, "Ni 3d": {"electrons_per_atom": 8.0, "centre_eV": -4.0, "lower_mark_eV": -6.4, "upper_mark_eV": -1.7}, "O 2p": {"electrons_per_atom": 5.0, "centre_eV": -3.72, "lower_mark_eV": -6.7, "upper_mark_eV": -1.0}}, "states_at_the_fermi_level_per_eV_per_atom": 0.15, "mean_states_per_eV_per_atom_in_ranges_from_the_fermi_level": {"−1.5 to 0 eV": 0.58, "−0.3 to 0 eV": 0.15, "0 to 0.3 eV": 0.17, "0 to 1.5 eV": 0.29}, "shares_at_the_fermi_level_percent": {"O 2p": 60, "Ni 3d": 34, "the rest": 5}, "states_at_the_fermi_level_per_eV_per_atom_of_its_element": {"Lu 5d": 0.014, "Lu 4f": 0.002, "Ni 3d": 0.15, "O 2p": 0.15}}, "ground_state": {"method": "r²SCAN+U", "program": "our DFT code", "energy_above_hull_meV_per_atom": 90, "magnetic_order": "ferromagnetic"}, "notes_on_the_results": {"notes": ["Within 1.5 eV of the Fermi level the density of states, per eV and atom and averaged over about 0.1 eV, is highest (1.18) at −1.25 eV. It stays above half of that from −2.08 to −0.73 eV, which reaches beyond those 1.5 eV. Within 1.5 eV of the Fermi level it is lowest (0.12) at +0.50 eV.", "The remaining notes are on the crystal's structure and ground state.", "The Ni ions lie on a symmetry axis and, by a rough count from the net moment, may have their d level partly filled, and no run started from a Jahn–Teller distortion that alternates from ion to ion. So r²SCAN+U could have missed a gap that needs such a distortion, or an order of the orbitals or charges.", "The electrons with a U may settle in several states, and this is the lowest that a search found in this cell.", "The crystal comes out as a metal with its U, which suits insulators: a U favours moments, and an order of charges or orbitals that would open a gap can be missed."]}, "run_times": {"this_property": ["Our DFT code, r²SCAN+U single point with density of states (20 atoms, 7×7×7 k-mesh, 13×13×13 k-mesh for the density of states, spin-polarised): 56 s on 16 vCPUs (AMD EPYC)."]}}